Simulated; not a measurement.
{"formula": "Nb4Fe2C", "space_group": "Fd-3m", "property": "electric field gradients and quadrupole couplings", "method": {"name": "r²SCAN", "program": "dft", "known_error": "In our tests on 74 crystals, none a known magnet or with a U, 83 quadrupole couplings lay typically 10% from the measured ones, but small ones can be far off, and in four salts with nearly degenerate d orbitals Fe's Mössbauer splittings were mostly 1.6 to 3 times too large."}, "notes": ["The gradients are for atoms at rest. Vzz is the tensor's principal value of largest size. A coupling is the size of eQVzz/h, for the isotope's tabulated quadrupole moment Q (Stone, IAEA, INDC(NDS)-0833, 2021). A site's number counts its element's sites in the structure's order.", "The remaining notes are on the crystal's structure and ground state.", "r²SCAN puts the magnetic metals Cr, Fe and Co too low in energy beside many of their compounds, so one that has been made can seem unstable, most of all where that element is among its competing phases.", "r²SCAN can give a metal moments that are too large, or that the real one lacks, and can choose the wrong order."], "caution": "Some of these results are doubtful; see the notes after them.", "structure": {"origin_choice": 2, "cell": {"a": 11.762}, "sites": [["Nb", "16c", 0, 0, 0], ["Nb", "48f", 0.4402, 0.125, 0.125], ["Fe", "32e", 0.2068, 0.2068, 0.2068], ["C", "16d", 0.5, 0.5, 0.5]], "relaxed_in": "r²SCAN", "starting_structure": "a guess, made by putting other elements into another crystal's structure, and relaxing or resizing it with learned potentials"}, "values": {"sites": {"Nb1": {"Vzz_1e21_V_per_m2": 4.13, "asymmetry": 0.3, "isotope": "93Nb", "quadrupole_coupling_size_MHz": 32.0, "highest_NQR_line_MHz": 5.29}, "Nb2": {"Vzz_1e21_V_per_m2": -9.16, "asymmetry": 0.16, "Vzz_axis": "along ⟨110⟩", "isotope": "93Nb", "quadrupole_coupling_size_MHz": 70.9, "highest_NQR_line_MHz": 11.8}, "Fe": {"Vzz_1e21_V_per_m2": -1.96, "asymmetry": 0.42}, "C": {"Vzz_1e21_V_per_m2": 0.07, "asymmetry": 0.99}}}, "ground_state": {"method": "r²SCAN", "program": "dft", "energy_above_hull_meV_per_atom": 33, "magnetic_order": "antiferromagnetic"}, "notes_on_the_results": {"notes": ["By Löwdin's projections, Nb1's d orbitals hold 4.57 electrons, and dxy + dx²−y² − (dxz + dyz)/2 − dz² is −0.11, with z along the axis of Vzz; Nb2's d orbitals hold 4.20 electrons, and dxy + dx²−y² − (dxz + dyz)/2 − dz² is +0.10, with z along the axis of Vzz. These counts move charge from anions to cations, so they compare only between sites with like neighbours, and to about 0.03 electron. A positive imbalance makes Vzz more positive, but uneven p orbitals, which aren't counted, often outweigh it.", "At Fe and C, a coarser mesh of k-points may change the gradient by up to a quarter, or by 0.04 × 10²¹ V/m² where it is small.", "The gradients are those of the magnetic state, whose order, uneven filling of the orbitals or slight distortion can give a site a gradient or an asymmetry that the structure's symmetry forbids. Where it makes a site's atoms differ, the largest is given. Vzz runs from +1.74 to +4.13 at Nb1, from −1.96 to −1.62 at Fe and from −0.06 to +0.07 at C. An NQR line leaves out the hyperfine field of that order, which would split it.", "Where the asymmetry is near 1, Vzz's sign and axis say little.", "The remaining notes are on the crystal's structure and ground state.", "In its magnetic order, a distortion strains the crystal by up to 0.3% and shifts atoms by up to 0.02 Å, which is averaged out in the structure that is given."]}, "run_times": {"this_property": ["r²SCAN single point with electric field gradients, 2 runs (56 atoms, spin-polarised): 4.3 min (64 k-points) and 6.8 min (196 k-points) on 16 vCPUs (Intel Xeon).", "r²SCAN single point (56 atoms, 108 k-points, spin-polarised): 4.1 min on 16 vCPUs (Intel Xeon).", "Together these used 4.1 vCPU-hours."]}}